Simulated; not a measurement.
{"formula": "VCuZn3", "space_group": "C2/m", "property": "plasma frequency and Fermi velocity", "method": {"name": "r²SCAN", "program": "The DFT code and BoltzTraP2 26.3.1", "known_error": "In our tests on 28 metals, its plasma frequencies missed the measured ones by 13% in the median and were mostly too high, most of all in the magnets Fe and FeSn, at 1.7 and 2.6 times the measured."}, "notes": ["BoltzTraP2 interpolated the bands from 4912 irreducible k-points. The sums over the Fermi surface are at 300 K, without spin–orbit coupling. The plasma frequency is Drude's, unscreened. All electrons are taken to have one mean free path λ, which isn't calculated. Correlations that make electrons heavier are left out.", "These are the figures of the magnetic order that is given, and can change much with that order."], "caution": "The crystal's structure or ground state is in some doubt; see the notes after the results.", "values": {"plasma_frequency_eV": 3.22, "rms_fermi_velocity_1e5_m_per_s": 3.76, "resistivity_times_mean_free_path_1e-16_ohm_m2": 20.5, "lowest_plasma_frequency_eV": 2.66, "highest_plasma_frequency_eV": 3.78, "resistivity_times_mean_free_path_along_best_axis_1e-16_ohm_m2": 15.8, "resistivity_times_mean_free_path_along_worst_axis_1e-16_ohm_m2": 26.6}, "structure": {"cell": {"a": 15.318, "b": 3.126, "c": 5.726, "beta": 101.07}, "sites": [["V", "4i", 0.2054, 0, 0.3616], ["Cu", "4i", 0.4001, 0, 0.9522], ["Zn", "4i", 0.003, 0, 0.2366], ["Zn", "4i", 0.1957, 0, 0.858], ["Zn", "4i", 0.4015, 0, 0.4517]], "relaxed_in": "r²SCAN", "starting_structure": "a calculated one from the Alexandria database"}, "ground_state": {"method": "r²SCAN", "program": "dft", "energy_above_hull_meV_per_atom": 110, "magnetic_order": "antiferromagnetic"}, "notes_on_the_results": {"notes": ["The plasma frequency is 3.78 eV along b, 3.12 at 31° from [101] and 2.66 at 19° from [10−1], with a root mean square of 3.22. On their own k-mesh, these sums have 0.38 states per eV and atom at the Fermi level.", "The resistivity times λ is 15.8 × 10⁻¹⁶ Ω m² along b, 22.0 at 27° from [101] and 26.6 at 23° from [10−1], with a harmonic mean of 20.5.", "The remaining notes are on the crystal's structure and ground state.", "Only some starts reach its moments, and DFT often gives such a metal moments that the real one lacks, so this one's may not be real."]}, "run_times": {"this_property": ["r²SCAN single point with band energies, 22 runs (20 atoms, 400 k-points, spin-polarised): from 47 s (bands at 234 k-points) to 3.8 min (bands at 492 k-points) on 16 vCPUs, summing to 31 min.", "BoltzTraP2, band interpolation and Boltzmann transport, 4 runs (20 atoms, 14 bands): from 5 s (234 irreducible k-points) to 21 s (1,671 irreducible k-points) on 4 vCPUs (AMD EPYC), summing to 39 s.", "BoltzTraP2, band interpolation and Boltzmann transport (20 atoms, 14 bands, 4,912 irreducible k-points): 62 s on 32 vCPUs (AMD EPYC).", "Together these used 8.8 vCPU-hours."]}}